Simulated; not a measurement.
{"material": "amorphous SiO₂/largely crystalline HfO₂ with an oxide layer of 50% Mo and 50% Ti", "family": "dipole layers between amorphous silica and largely crystalline hafnia", "design": {"dopant": "Mo", "codopant": "Ti", "share": 50}, "added_cations_1e14_per_cm2": {"Mo": 3.63, "Ti": 3.63}, "method": "Learned potentials made this structure. NEP89 quenched the two films, and PET-MAD relaxed them, and then, with every mass set to 25 u, melted the middle of the stack at 5000 K, held it at 3200 K for 4.5 ps, cooled it to 1400 K in 9 ps and then to 100 K, and relaxed it. r²SCAN at 500 eV (PAW, Γ point, dipole correction) then relaxed it for up to 12 steps, towards 0.12 eV/Å. Atoms tagged 0 stayed where the potentials put them, and those tagged 2 moved as one body. The undoped stacks' and crystalline oxides' values were calculated beforehand in the DFT code, with the same PAW files. A threshold shift is the vacuum step of a blank, which is the same stack with a layer of HfO₂, less this stack's.", "check_against_measurements": "This method missed its check: for six elements, differences between mean shifts were 0.32 V off, where 0.25 was allowed and predicting no change gives 0.44. That supports a large change's direction, and not its size. The other quantities are unchecked. No measured shift was compared for Mo. Measured with Ti alone, in other stacks: about +0.25 V for 1 nm of its oxide (Maeng et al., Applied Physics Letters 96, 082905, 2010).", "limits": "There is no silicon channel, gate metal or fixed charge, and the layer was put at the interface by hand. The potentials have no explicit long-range electrostatics. PET-MAD's energies favour large dipoles more than r²SCAN's do, so it probably exaggerates differences between layers. The slab's free faces can set its gap. The melt's height is fixed by an assumed volume for each oxide, which the added thickness mostly repeats.", "note": "This is one small glass. Its step scatters from glass to glass by 0.6 to 1.2 V, depending on the layer, so only the mean of many is a prediction. A state's shares are as the DFT code divides it among the atoms, and another division would give other shares.", "zero_of_the_shifts": "The blank only adds HfO₂ to HfO₂, which should shift nothing, yet its vacuum step lies 0.26 ± 0.05 V from that of the stack with no layer, for an unknown cause. So the zero of these shifts is unsure by about that much, and those from the blank were mostly more negative than the measured ones.", "threshold_shift_of_all_cells_V": {"mean": -0.268, "standard_error": 0.067, "cells": 127, "mean_from_the_stack_with_no_layer": -0.002}, "r2SCAN": {"vacuum_step_hafnia_less_silica_eV": -1.064, "slab_gap_eV": 1.845, "highest_filled_state_shares": {"Si": 0.04, "O": 0.95, "Hf": 0.0, "Mo": 0.0, "Ti": 0.01}, "lowest_empty_state_shares": {"Si": 0.01, "O": 0.4, "Hf": 0.01, "Mo": 0.55, "Ti": 0.03}, "threshold_shift_V": -0.801, "largest_force_left_eV_per_angstrom": 0.094, "dopants": {"Mo": {"effective_coordination_number": 4.1, "oxygen_bond_angstrom": 1.788, "share_of_its_oxygens_on_Si": 0.31, "share_of_its_oxygens_on_Hf": 0.19}, "Ti": {"effective_coordination_number": 4.73, "oxygen_bond_angstrom": 1.902, "share_of_its_oxygens_on_Si": 0.45, "share_of_its_oxygens_on_Hf": 0.4}}, "Si_O_Si_bridges": 40, "oxygens_on_one_Si": 16, "O_O_bonds": 0}, "structure_from_the_learned_potentials": {"cell_angstrom": [10.5, 10.5, 30.0], "elements": "Si O O O O Si O Si O O O O O O O O Si O O O O Si Si O Si Si Si Si O O O O O O O O O Si O O O Si Si O O O Si O Si Si Si Si O O Si O O O O O O O Si Si O O Si Si O Si O O O O O O O Hf O O O O O O Hf Hf Hf Hf Hf Hf Hf O O Hf Hf Hf Hf Hf Hf Hf Hf Hf Hf O O O O O Hf O O O Hf O O Hf O O O O O O O O O O O O O Hf O O Hf O O O O O Hf O O O O O O O Mo O O Ti O O O Ti O Mo O O O O O O Mo O O O O O O Ti Mo Ti", "tags": "0000011001100101111111111000100010000001101111100111010010010100111111102211121211121211122221211111122122122111212211122212221222112222111221121111111111111111111111111111", "positions_angstrom": [[9.438, 1.567, 7.449], [3.667, 6.087, 7.608], [10.252, 8.343, 5.828], [7.912, 2.169, 7.602], [0.241, 3.894, 8.73], [0.427, 8.839, 11.863], [0.659, 3.551, 13.273], [0.986, 3.529, 7.356], [6.335, 0.138, 7.363], [6.236, 5.085, 11.594], [5.956, 10.215, 10.821], [3.45, 8.221, 9.132], [4.907, 9.695, 5.471], [9.64, 1.495, 12.916], [9.073, 8.654, 8.328], [5.759, 9.579, 16.141], [10.1, 8.665, 17.489], [7.076, 1.781, 11.973], [0.268, 5.002, 11.098], [8.671, 6.113, 12.101], [7.442, 9.511, 12.786], [5.316, 6.351, 11.212], [8.198, 2.218, 13.087], [1.896, 10.456, 9.598], [9.909, 4.82, 9.767], [6.342, 1.71, 7.718], [2.511, 9.424, 8.541], [1.383, 8.343, 6.032], [1.974, 8.509, 12.32], [2.467, 2.821, 7.479], [5.47, 8.047, 7.412], [5.261, 2.635, 6.902], [8.39, 3.814, 12.762], [9.355, 0.16, 6.668], [1.267, 4.969, 6.682], [10.402, 2.577, 6.593], [9.43, 6.233, 9.068], [3.481, 10.419, 5.883], [10.253, 1.352, 8.843], [0.808, 2.172, 10.96], [5.281, 6.436, 9.606], [2.72, 5.62, 6.362], [3.553, 1.784, 13.124], [8.408, 4.216, 10.188], [5.964, 1.857, 9.381], [5.766, 7.768, 11.828], [0.659, 2.088, 12.596], [7.583, 8.795, 6.083], [6.082, 9.27, 6.548], [5.85, 1.358, 10.947], [6.778, 8.948, 11.386], [9.214, 7.725, 9.64], [2.229, 6.995, 5.598], [0.027, 10.282, 11.232], [9.071, 9.065, 6.739], [2.196, 9.582, 5.313], [7.774, 2.13, 14.643], [1.453, 8.596, 7.638], [3.56, 4.339, 5.695], [7.872, 8.255, 10.435], [3.37, 10.364, 7.524], [10.49, 7.891, 10.633], [4.518, 7.212, 8.42], [3.714, 2.834, 6.382], [3.301, 2.996, 14.161], [1.34, 6.227, 13.228], [7.879, 2.44, 16.255], [7.845, 4.845, 11.585], [2.036, 1.201, 12.884], [0.607, 0.82, 10.108], [4.458, 1.85, 11.725], [3.457, 1.497, 5.452], [0.304, 9.775, 22.66], [3.808, 2.001, 22.869], [3.676, 4.24, 16.532], [7.283, 3.238, 19.146], [3.883, 3.202, 19.114], [7.307, 0.529, 24.249], [7.341, 6.214, 19.276], [7.303, 9.775, 22.662], [9.142, 1.669, 17.092], [8.282, 3.989, 16.55], [2.085, 3.285, 20.986], [5.555, 6.936, 24.68], [7.16, 4.713, 20.516], [3.806, 0.528, 24.248], [9.092, 2.113, 19.323], [7.347, 9.816, 20.532], [1.996, 7.178, 19.335], [2.055, 8.366, 23.145], [9.056, 3.12, 23.165], [9.054, 4.494, 24.634], [2.057, 1.679, 24.684], [0.469, 4.6, 20.5], [5.556, 8.366, 23.145], [0.263, 9.887, 20.501], [9.813, 5.321, 16.523], [5.569, 1.972, 19.372], [5.562, 7.223, 19.226], [3.799, 4.618, 20.56], [3.843, 9.885, 20.501], [7.305, 5.786, 24.259], [3.805, 5.786, 24.259], [5.679, 8.513, 20.991], [9.055, 6.935, 24.68], [5.554, 9.74, 24.612], [7.658, 7.385, 14.585], [2.053, 4.494, 24.634], [5.557, 3.118, 23.166], [5.55, 3.309, 21.019], [6.424, 9.047, 18.664], [3.738, 8.354, 19.204], [0.305, 5.785, 24.258], [4.494, 0.718, 13.993], [3.804, 4.526, 22.68], [0.306, 0.529, 24.248], [0.37, 0.733, 18.793], [9.065, 3.728, 20.914], [0.352, 5.862, 18.999], [0.304, 4.527, 22.678], [5.555, 4.494, 24.633], [7.306, 4.528, 22.679], [1.907, 8.522, 20.993], [0.306, 2.004, 22.869], [9.058, 9.738, 24.613], [2.054, 6.935, 24.678], [3.014, 10.122, 16.219], [3.806, 7.249, 22.863], [0.304, 7.249, 22.861], [9.056, 8.365, 23.145], [2.238, 6.98, 17.126], [0.533, 8.577, 18.84], [2.057, 3.118, 23.165], [9.056, 1.678, 24.687], [7.305, 7.249, 22.862], [7.308, 2.004, 22.87], [8.779, 9.432, 18.029], [3.423, 6.238, 14.754], [2.188, 1.952, 19.282], [5.558, 1.678, 24.687], [2.057, 9.741, 24.613], [2.147, 5.825, 20.842], [9.038, 8.705, 21.0], [3.801, 9.774, 22.66], [3.823, 6.178, 11.918], [9.146, 0.767, 20.771], [8.427, 8.802, 14.164], [3.922, 0.73, 18.961], [0.742, 1.809, 15.223], [0.439, 0.952, 16.787], [0.335, 9.678, 16.435], [2.058, 1.987, 17.211], [9.711, 7.293, 16.78], [10.198, 5.123, 12.924], [5.387, 5.84, 20.771], [2.864, 7.021, 13.235], [5.61, 0.574, 20.825], [7.36, 0.766, 19.023], [3.888, 8.515, 14.056], [3.728, 5.845, 18.796], [10.063, 8.637, 13.261], [2.065, 0.515, 20.711], [4.304, 9.85, 15.184], [6.603, 1.615, 16.884], [5.237, 6.768, 17.036], [1.054, 4.434, 16.229], [8.242, 9.895, 15.514], [9.711, 5.56, 14.619], [0.358, 3.162, 19.113], [2.047, 3.072, 15.646], [3.672, 5.968, 16.802], [7.214, 10.192, 17.417]]}, "structure_after_r2SCAN": {"cell_angstrom": [10.5, 10.5, 30.0], "elements": "Si O O O O Si O Si O O O O O O O O Si O O O O Si Si O Si Si Si Si O O O O O O O O O Si O O O Si Si O O O Si O Si Si Si Si O O Si O O O O O O O Si Si O O Si Si O Si O O O O O O O Hf O O O O O O Hf Hf Hf Hf Hf Hf Hf O O Hf Hf Hf Hf Hf Hf Hf Hf Hf Hf O O O O O Hf O O O Hf O O Hf O O O O O O O O O O O O O Hf O O Hf O O O O O Hf O O O O O O O Mo O O Ti O O O Ti O Mo O O O O O O Mo O O O O O O Ti Mo Ti", "tags": "0000011001100101111111111000100010000001101111100111010010010100111111102211121211121211122221211111122122122111212211122212221222112222111221121111111111111111111111111111", "positions_angstrom": [[9.438, 1.567, 7.449], [3.667, 6.087, 7.608], [10.252, 8.343, 5.828], [7.912, 2.169, 7.602], [0.241, 3.894, 8.73], [0.507, 8.818, 11.766], [0.822, 3.571, 13.23], [0.986, 3.529, 7.356], [6.335, 0.138, 7.363], [6.29, 5.065, 11.57], [6.044, 10.16, 10.789], [3.45, 8.221, 9.132], [4.907, 9.695, 5.471], [9.735, 1.51, 12.856], [9.073, 8.654, 8.328], [5.961, 9.544, 15.863], [10.364, 8.602, 17.155], [7.193, 1.731, 11.875], [0.341, 5.05, 11.066], [8.723, 6.109, 12.118], [7.53, 9.385, 12.768], [5.363, 6.302, 11.13], [8.283, 2.187, 13.001], [1.906, 10.459, 9.594], [9.946, 4.837, 9.767], [6.342, 1.71, 7.718], [2.511, 9.424, 8.541], [1.383, 8.343, 6.032], [2.073, 8.493, 12.138], [2.467, 2.821, 7.479], [5.47, 8.047, 7.412], [5.261, 2.635, 6.902], [8.458, 3.794, 12.742], [9.355, 0.16, 6.668], [1.267, 4.969, 6.682], [10.402, 2.577, 6.593], [9.43, 6.233, 9.068], [3.481, 10.419, 5.883], [10.253, 1.352, 8.843], [0.854, 2.174, 10.944], [5.375, 6.428, 9.531], [2.72, 5.62, 6.362], [3.655, 1.77, 12.971], [8.464, 4.213, 10.2], [6.002, 1.835, 9.351], [5.781, 7.718, 11.786], [0.767, 2.078, 12.593], [7.583, 8.795, 6.083], [6.082, 9.27, 6.548], [5.954, 1.301, 10.886], [6.826, 8.882, 11.371], [9.252, 7.72, 9.614], [2.229, 6.995, 5.598], [0.037, 10.27, 11.214], [9.071, 9.065, 6.739], [2.196, 9.582, 5.313], [7.81, 2.044, 14.532], [1.453, 8.596, 7.638], [3.56, 4.339, 5.695], [7.92, 8.189, 10.438], [3.37, 10.364, 7.524], [10.579, 7.903, 10.518], [4.518, 7.212, 8.42], [3.714, 2.834, 6.382], [3.42, 3.067, 13.879], [1.445, 6.265, 13.227], [7.99, 2.393, 16.12], [7.902, 4.841, 11.592], [2.157, 1.156, 12.752], [0.62, 0.828, 10.102], [4.566, 1.8, 11.609], [3.457, 1.497, 5.452], [0.586, 9.55, 22.263], [4.091, 1.776, 22.471], [3.869, 4.118, 16.196], [7.583, 3.038, 18.816], [4.144, 3.029, 18.707], [7.589, 0.304, 23.852], [7.626, 5.99, 18.874], [7.585, 9.55, 22.265], [9.273, 1.534, 16.818], [8.47, 3.915, 16.405], [2.346, 3.09, 20.579], [5.837, 6.71, 24.283], [7.424, 4.506, 20.154], [4.089, 0.302, 23.851], [9.364, 1.913, 19.029], [7.652, 9.579, 20.166], [2.307, 7.023, 18.932], [2.338, 8.141, 22.748], [9.338, 2.894, 22.767], [9.336, 4.268, 24.237], [2.339, 1.454, 24.287], [0.725, 4.417, 20.102], [5.838, 8.14, 22.747], [0.545, 9.687, 20.126], [9.991, 5.268, 16.554], [5.836, 1.783, 18.938], [5.84, 6.997, 18.852], [4.069, 4.424, 20.159], [4.134, 9.711, 20.113], [7.587, 5.56, 23.862], [4.087, 5.561, 23.862], [5.974, 8.294, 20.593], [9.337, 6.709, 24.283], [5.836, 9.515, 24.214], [7.662, 7.219, 14.522], [2.336, 4.268, 24.236], [5.839, 2.892, 22.768], [5.813, 3.118, 20.615], [6.738, 8.819, 18.28], [4.034, 8.185, 18.812], [0.587, 5.56, 23.861], [4.545, 0.75, 13.936], [4.086, 4.3, 22.282], [0.588, 0.304, 23.851], [0.618, 0.584, 18.45], [9.35, 3.511, 20.552], [0.502, 5.687, 18.555], [0.587, 4.302, 22.281], [5.837, 4.269, 24.236], [7.588, 4.302, 22.281], [2.191, 8.31, 20.597], [0.588, 1.779, 22.472], [9.34, 9.513, 24.216], [2.336, 6.71, 24.281], [3.206, 9.975, 16.157], [4.088, 7.024, 22.466], [0.587, 7.023, 22.464], [9.338, 8.139, 22.748], [2.508, 6.827, 16.766], [0.863, 8.426, 18.437], [2.34, 2.893, 22.768], [9.339, 1.452, 24.289], [7.587, 7.023, 22.465], [7.59, 1.778, 22.473], [9.1, 9.36, 17.821], [3.737, 6.156, 14.446], [2.463, 1.764, 18.892], [5.841, 1.453, 24.29], [2.339, 9.515, 24.216], [2.381, 5.623, 20.398], [9.336, 8.458, 20.612], [4.083, 9.549, 22.263], [3.814, 6.12, 11.676], [9.433, 0.537, 20.451], [8.538, 8.563, 14.068], [4.172, 0.553, 18.564], [0.858, 1.729, 14.894], [0.603, 0.874, 16.454], [0.566, 9.608, 16.073], [2.24, 1.889, 16.827], [9.883, 7.274, 16.427], [10.281, 5.129, 12.92], [5.666, 5.638, 20.396], [2.964, 7.016, 13.039], [5.874, 0.36, 20.404], [7.642, 0.576, 18.728], [3.918, 8.51, 13.892], [4.02, 5.69, 18.437], [10.171, 8.475, 13.145], [2.341, 0.316, 20.319], [4.433, 9.805, 15.036], [6.69, 1.601, 16.772], [5.545, 6.587, 16.681], [1.182, 4.368, 16.038], [8.449, 9.744, 15.358], [9.829, 5.501, 14.585], [0.601, 3.004, 18.715], [2.142, 3.072, 15.331], [3.958, 5.845, 16.403], [7.479, 10.042, 17.149]]}, "run_times": ["melt and quench of 2 cells with the learned potential PET-MAD, 64 runs (172 atoms): 2,129 to 6,232 s each on 4 vCPUs (AMD EPYC, Intel Xeon).", "r²SCAN relaxation, 128 runs (172 atoms): 163 to 1,168 s each on 16 vCPUs (AMD EPYC, Intel Xeon).", "HSE06 single point, 4 runs (172 atoms): 788 to 1,011 s each on 16 vCPUs (AMD EPYC)."]}